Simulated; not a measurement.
{"formula": "CeOs4P12", "space_group": "Im-3", "property": "lattice thermal conductivity", "of": {"temperature_K": 300}, "method": {"name": "the phonons' Boltzmann equation with three-phonon, four-phonon and isotope scattering but none by spins, and wave-like tunnelling between branches, on forces from r²SCAN", "program": "The DFT code, phono3py 4.13 and FourPhonon 1.3, with our own scripts for the force constants", "known_error": "In our test of r²SCAN near 300 K on 44 crystals that are bonded in three dimensions, it lay typically 13% above single crystals' measured values and 50% above polycrystals', and one in ten was off by a factor of 2. None of those was a metal or a magnet, or held hydrogen."}, "notes": ["The conductivity is a mean over directions, for the perfect lattice as it is at 0 K, whether or not that survives to this temperature.", "The force constants were fitted to the forces in 26 randomly displaced supercells, without the long-range forces of Born charges, for which the crystal's gap in r²SCAN is too narrow.", "The forces are those of the antiferromagnetic state that was calculated, at 0 K. Heat that the spins carry is left out, and so is their scattering of phonons. That scattering would lower the lattice's part, above all where the spins are disordered. In our test at 300 K, MnF₂, MnO and MnTe, and NiO and Fe₂O₃ with a U, came out at 0.7 to 1.4 times their measured conductivities, but Cr₂O₃ at 3.4 times.", "The strongest bonds set the cubic forces' share, which says little of a loosely held atom.", "The carriers' medians are weighted by the heat that each mode carries, and that of the free path needn't be the product of the other two. These medians follow whichever modes still carry the heat, so more scattering can raise them.", "Branches are counted from the lowest at each wavevector.", "The phonons' mesh has 343 wavevectors, and a listed mode's share of the heat is that of all its equivalent wavevectors together. The modes nearest Γ also stand for the longer waves that the mesh misses, so their shares, and those of the lowest frequencies, depend on the mesh.", "Tunnelling between branches is in the conductivity, and is left out of the shares of the heat and of the medians.", "The grains' walls are taken to scatter every phonon.", "The crystal is taken as perfectly ordered, and any mixing of its elements on one kind of site, as in a solid solution, would usually lower the conductivity, and greatly if their masses differ widely.", "The heat capacity and the diffusivity too are the vibrations' alone.", "Wavevectors q are in the reciprocal axes of the conventional cell.", "The values leave out spin–orbit coupling.", "The remaining notes are on the crystal's structure and ground state.", "r²SCAN leaves the 4f electron of trivalent Ce at the Fermi level, which can make an insulator a metal. A partly filled 4f shell has several states in r²SCAN, and a calculation can end in one that is up to 0.1 eV per atom above the lowest.", "In our tests on intermetallic compounds and pnictides of trivalent Ce, HSE06 closed so narrow a gap in about half, and widened it in most others. So the gap in r²SCAN can be too wide as well as too narrow, and the crystal may be a metal.", "r²SCAN can choose the wrong magnetic order, or give one to a crystal that really has none."], "caution": "The crystal's structure or ground state is in some doubt; see the notes after the results.", "structure": {"cell": {"a": 8.09}, "sites": [["Ce", "2a", 0, 0, 0], ["Os", "8c", 0.25, 0.25, 0.25], ["P", "24g", 0, 0.1432, 0.3557]], "relaxed_in": "r²SCAN", "starting_structure": "a calculated one from the Materials Project"}, "values": {"conductivity_W_per_m_K": 19, "isotopically_pure_conductivity_W_per_m_K": 19, "conductivity_in_100_nm_grains_W_per_m_K": 7.9, "frequency_below_which_heat_is_carried_in_100_nm_grains_cm-1": {"50%": 111, "90%": 262}, "percent_of_heat_by_the_lowest_three_branches_in_100_nm_grains": 33, "lattice_thermal_diffusivity_mm2_per_s": 8.4, "isochoric_heat_capacity_MJ_per_m3_K": 2.24, "heat_carriers": {"median_free_path_nm": 150, "median_speed_km_per_s": 3.5, "median_lifetime_ps": 46, "percent_of_heat_capacity_that_carries_half_the_heat": 0.65}, "frequency_below_which_heat_is_carried_cm-1": {"50%": 56, "90%": 145}, "percent_of_heat_by_frequency_cm-1": {"0 to 40": 21, "40 to 60": 32, "60 to 80": 8, "80 to 100": 4, "100 to 120": 12, "120 to 140": 12, "140 to 160": 5, "160 to 180": 1, "over 180": 5}, "percent_of_heat_by_branch": {"1": 24, "2": 18, "3": 20, "4": 5, "5": 6, "6": 8, "7 to 51": 19}, "modes_that_carry_the_most_heat": [{"branch": 3, "at": "q = (1/7, 1/7, 0)", "equivalent_wavevectors": 12, "frequency_cm-1": 54, "speed_km_per_s": 5.8, "lifetime_ps": 97, "percent_of_heat": 17.3}, {"branch": 1, "at": "q = (1/7, 1/7, 0)", "equivalent_wavevectors": 12, "frequency_cm-1": 33, "speed_km_per_s": 3.8, "lifetime_ps": 180, "percent_of_heat": 13.8}, {"branch": 2, "at": "q = (1/7, 1/7, 0)", "equivalent_wavevectors": 12, "frequency_cm-1": 34, "speed_km_per_s": 4.0, "lifetime_ps": 88, "percent_of_heat": 7.3}, {"branch": 1, "at": "q = (2/7, 1/7, 1/7)", "equivalent_wavevectors": 24, "frequency_cm-1": 55, "speed_km_per_s": 3.4, "lifetime_ps": 57, "percent_of_heat": 5.0}, {"branch": 2, "at": "q = (2/7, 1/7, 1/7)", "equivalent_wavevectors": 24, "frequency_cm-1": 56, "speed_km_per_s": 3.5, "lifetime_ps": 48, "percent_of_heat": 4.4}, {"branch": 1, "at": "q = (2/7, 0, 0)", "equivalent_wavevectors": 6, "frequency_cm-1": 45, "speed_km_per_s": 3.6, "lifetime_ps": 88, "percent_of_heat": 2.4}, {"branch": 2, "at": "q = (2/7, 0, 0)", "equivalent_wavevectors": 6, "frequency_cm-1": 46, "speed_km_per_s": 3.5, "lifetime_ps": 89, "percent_of_heat": 2.4}, {"branch": 6, "at": "q = (2/7, 1/7, 1/7)", "equivalent_wavevectors": 24, "frequency_cm-1": 103, "speed_km_per_s": 4.0, "lifetime_ps": 19, "percent_of_heat": 1.9}], "heat_capacity_weighted_anharmonic_linewidth_percent_of_frequency": 0.36, "cubic_forces_at_classical_thermal_displacements_percent_of_harmonic": 12, "four_phonon_percent_of_heat_carrying_phonons_scattering": 3, "tunnelling_percent_of_conductivity": 1}, "measured": ["Measured: thermal conductivity 10.5 W/(m K) (filled skutterudite, LaFe4P12 type, 5e+19 carriers per cm³, 298 K, p-type, as-grown)."], "ground_state": {"method": "r²SCAN", "program": "dft", "energy_above_hull_meV_per_atom": 0, "magnetic_order": "antiferromagnetic"}, "notes_on_the_results": {"notes": ["The conductivity would be 3% higher without four-phonon scattering, and 1% higher in the relaxation-time approximation.", "Our own correction for the longest sound waves, which phono3py's mesh samples poorly, gives 18% of the conductivity.", "By the fitted force constants, the lowest optical mode at Γ is 82 cm⁻¹, with 85% of its kinetic energy on Ce; and the lowest mode of the waves that double the cell, at N, is 74 cm⁻¹, moving the atoms mostly across the wavevector, with 91% of its kinetic energy on Ce. A mode can be low because its atoms are heavy, so these shares needn't show which atom is held most loosely.", "A separate calculation of its harmonic spectrum, by frozen waves, found no imaginary mode at its own wavevectors.", "The remaining notes are on the crystal's structure and ground state.", "The ground state's band edges weren't searched for again with spin–orbit coupling, so its gap with that may be too wide."]}, "run_times": {"this_property": ["Drawing of randomly displaced supercells: 2 s on 4 vCPUs (AMD EPYC).", "r²SCAN single point, 30 runs (spin-polarised): from 1.9 min (102 atoms, 18 k-points) to 10 min (170 atoms, 12 k-points) on 16 vCPUs, summing to 2.3 h.", "phono3py and FourPhonon, phonon Boltzmann transport with three-phonon scattering and randomly sampled four-phonon processes, after a fit of force constants to given forces (17 atoms, 343 three-phonon q-points): 1.7 min on 16 vCPUs (AMD EPYC).", "Together these used 37 vCPU-hours."]}}